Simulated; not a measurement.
{"property": "binding of a point defect to a dislocation", "host": "Si", "host_structure": "diamond-cubic", "dislocation": "perfect 60° dislocation", "burgers_vector": "1/2⟨110⟩, 3.85 Å long", "line": "⟨110⟩", "glide_plane": "{111}", "form": "glide set, with a 5/7 ring and its core atoms paired along the line (rings as seen along the line)", "defect": "interstitial Cu", "series": ["Interstitials at the perfect 60° dislocation (glide set) in Si, by defect", "Interstitial Cu at the dislocations of Si, by dislocation", "Interstitial Cu at the perfect 60° dislocation (glide set) in diamond-cubic elements, by host"], "definition": "The defect's energy in the perfect crystal less that at its best place found at the core, each over the same cell without it, so that a positive value means attraction. The defect is defined by the atoms added and removed, and may take any shape. The main value has the Fermi level at the middle of each method's own gap, and on each side the charge that HSE06 makes stable there, among those found. The cores' own bands keep their filling.", "cell": "A periodic cell of 576 atoms, 15.4 Å long along the line, has two straight dislocations of opposite sign. Each lies 18 Å from the nearest other, and the cell was strained to cancel its mean stress, except along the line. They were begun undissociated, and the cell is too small for widely split partials. One dislocation takes the defect.", "method": "Plane-wave PAW DFT in our DFT code, at 0 K, with no vibrations or spin–orbit coupling. Every run has a cutoff of 330 eV (the middle of its fade, and below the program's default for many elements) and Gaussian smearing of 0.01 eV. r²SCAN relaxed the structures, at its own lattice. The values in HSE06 and a dielectric-dependent r²SCAN hybrid (8.5% exact exchange, which is 1/ε∞ in r²SCAN) are single points on those. Each supercell's energy follows our DFT code's search for lower electronic states, magnetic ones included. The reference is a perfect supercell of 576 atoms with the same length along the line. Forces are under 0.02 eV/Å, at the k-point (¼, ¼, ¼). Charged cells have Kumagai and Oba's correction, with r²SCAN's static permittivity (a mean of 11.7), and the two cells are aligned by the potential at the atoms farthest from the cores. A charge counts only where our own test finds its carriers bound to the defect, and not spread through the cell or along a core. A carrier that only a hybrid's own relaxation would trap is missed.", "search": "At the core the learned potential PET-MAD made 96 relaxations, from unlike hollows and other places and from random leaps. At each charge of the main search another learned potential relaxed 76 starts. In 184 more in all, the interstitial had changed places with a near atom. DFT relaxed 19 structures: the lowest of those, and at other charges its own lowest. The perfect crystal was searched likewise, with 7 in DFT.", "known_errors": "This kind of calculation missed its small check against measurements. In Si, r²SCAN binds neutral O 44% and neutral B 90% more strongly than measured, and neutral Au 53% more weakly, though measurements average over sites. A weaker check of sites, mostly against images of nitride alloys, passed with 9 of 10: in eight cases in GaN, AlN and diamond (four from one experiment) r²SCAN puts the solute on the observed side of the core, as its size alone would, and in GaN it picks the dislocation that gathers more Al, but not the one that gathers more Mg. Binding energies in other hosts, and the charge levels, are unchecked. In 15 repeats, a cell with 1.8 times the atoms changed r²SCAN's binding by 0.025 eV (3%) on average, and by up to 0.08 eV (20%) for a charged dopant in GaAs. In 5, a longer line changed it by 0.016 eV (1%) on average. In 29 random cases, two searches from different seeds, one twice as wide and neither with exchanges of atoms, gave main values within 0.05 eV in 25. For a vacancy and an interstitial in SiC they differed by 0.6 and 0.7 eV (19 and 66%). In 6 cases the energy at some charge differed by over 0.1 eV, so the other charges and the levels are less sure. On 67 bindings in 14 semiconductors, r²SCAN in VASP differed by 0.024 eV (2%) on average, and at most by 0.18 eV (43%), for Cu in InP. That leaves out five in which VASP ended in another spin state, and those in which it gave no value. In 58 tests of r²SCAN, PBEsol and RPBE on small cells, these settings gave forces within 0.5% of those at 600 eV with the default cores.", "doubts": ["Some of these results are doubtful; see the notes after them."], "charge": {"at_the_core": 1, "in_the_perfect_crystal": 1}, "binding_energy_eV": {"r²SCAN": 0.5, "HSE06": 0.43, "dielectric-dependent r²SCAN hybrid": 0.47}, "agreement": "All find attraction. They span 0.07 eV, or 15% of their mean size.", "by_charge": {"+3": {"r²SCAN at the core": "leaves holes in a band", "r²SCAN in the perfect crystal": "leaves holes in a band"}, "+1": {"r²SCAN at the core": "6 Si at 2.35–2.60 Å, 0.0 μB", "r²SCAN in the perfect crystal": "10 Si at 2.42–2.75 Å, 0.0 μB", "binding_eV": {"r²SCAN": 0.5, "HSE06": 0.43}}, "0": {"r²SCAN at the core": "5 Si at 2.35–2.68 Å, 1.0 μB", "r²SCAN in the perfect crystal": "10 Si at 2.42–2.74 Å, 1.0 μB", "binding_eV": {"r²SCAN": 0.79, "HSE06": 0.8}}, "−1": {"r²SCAN at the core": "5 Si at 2.34–2.65 Å, 0.0 μB, but not stable while the clean core is neutral, so the core itself may hold these carriers", "r²SCAN in the perfect crystal": "10 Si at 2.41–2.75 Å, 0.0 μB"}, "−3": {"r²SCAN at the core": "leaves electrons in a band", "r²SCAN in the perfect crystal": "not calculated"}}, "charge_levels": {"about": "Transitions between the charges that count, in eV above the perfect crystal's valence edge, so with no shallow, hydrogen-like ones. HSE06 has only the charges that r²SCAN makes stable in or near its gap, at the core or in the crystal. The core's are given only within the window in which the clean core stays neutral, as judged by the clean array's bands and by opening a bond to trap two carriers.", "r²SCAN": {"crystal's_gap": 0.77, "in_the_perfect_crystal": {"+1/0": 0.66}, "window": [0.21, 0.34], "at_the_core": "none found", "binding_eV_with_the_Fermi_level_at_the_window's_ends": [0.5, 0.5]}, "HSE06": {"crystal's_gap": 1.15, "in_the_perfect_crystal": {"+1/0": 1.05}, "window": [0.23, 0.73], "at_the_core": {"+1/0": 0.69}, "binding_eV_with_the_Fermi_level_at_the_window's_ends": [0.43, 0.47]}}, "by_place": {"about": "r²SCAN's binding at each unlike place that it relaxed, with the charge +1 there and in the perfect crystal.", "columns": ["x from the core's middle (Å)", "y", "the clean site's volume (% over the crystal's)", "nearest atoms", "binding (eV)"], "rows": [[0.4, -1.5, 3.6, "6 Si at 2.35–2.60 Å", 0.5], [2.9, 0.1, -1.4, "5 Si at 2.36–2.72 Å", 0.39], [0.0, -1.6, 7.6, "7 Si at 2.48–2.79 Å", 0.36], [-1.3, 0.6, 2.4, "7 Si at 2.38–2.85 Å", 0.35], [0.1, -1.8, 5.9, "7 Si at 2.33–2.91 Å", 0.34], [0.6, -3.0, 10.2, "6 Si at 2.34–2.67 Å", 0.28]]}, "structures_in_r²SCAN": {"about": "Of the main states. Atoms are given in Å from the guest, with z along the line, and at the core y normal to {111}. The crystal's nearest neighbours are 2.36 Å apart. An interstitial's clean site is the six nearest atoms of the clean cell. A Löwdin charge depends on its basis, and suits only a comparison of the two places.", "clean_core": {"period_ang": 7.7, "in_7.70_ang_of_line": {"rings_of_3_4_5_or_7_atoms": {"5": 5, "7": 6}, "atoms_without_their_four_usual_neighbours": {}}, "shortest_and_longest_bonds_ang": {"Si–Si": [2.28, 2.54]}, "least_and_greatest_bond_angle_deg": [91, 138]}, "at_the_core": {"ang_from_the_core's_middle": 1.5, "side": "away from the extra half-plane (stretched)", "clean_site's_Voronoi_volume_percent_over_the_crystal's": 3.6, "electron's_potential_energy_at_the_clean_site_over_the_far_atoms'_eV": -0.09, "nearest_atoms": "6 Si at 2.35–2.60 Å", "host_atoms_that_moved_over_0.3_bonds": 0, "Lowdin_charge_e": 0.79, "moment_added_to_the_cell_muB": 0.0, "charge_correction_eV": 0.06, "atoms": ["Cu 0.00 0.00 0.00", "Si 1.72 -1.52 0.47", "Si -1.08 -2.16 0.23", "Si -0.95 1.94 -1.21", "Si -0.97 1.91 1.32", "Si 2.32 0.81 0.59", "Si 1.37 1.72 -1.38", "Si 1.19 1.80 2.41", "Si -2.32 -1.55 -1.78", "Si -2.31 -1.52 2.14", "Si -2.83 0.77 -1.93", "Si -2.90 0.78 1.90", "Si 2.66 -2.40 -1.51", "Si 1.48 -1.55 -3.40", "Si 2.05 0.78 -3.40"]}, "in_the_perfect_crystal": {"nearest_atoms": "10 Si at 2.42–2.75 Å", "host_atoms_that_moved_over_0.3_bonds": 0, "Lowdin_charge_e": 0.88, "moment_added_to_the_cell_muB": 0.0, "charge_correction_eV": 0.06, "atoms": ["Cu 0.00 0.00 0.00", "Si -2.29 -0.81 0.00", "Si 1.15 -0.81 1.98", "Si 1.15 -0.81 -1.98", "Si 0.01 2.43 0.00", "Si -2.23 1.58 0.00", "Si -1.11 -1.58 -1.94", "Si -1.12 -1.58 1.94", "Si 1.13 1.58 -1.94", "Si 1.13 1.59 1.94", "Si 2.24 -1.58 0.00"]}}, "notes_on_the_results": {"doubts": ["In r²SCAN the clean cell would itself take up charge at that Fermi level, so the neutral line isn't the true reference there."]}, "run_times": ["r²SCAN relaxation of the host alone in the dipole's cell, with a search for lower electronic states, in our DFT code (576 atoms): 521 s on 32 vCPUs (Intel Xeon).", "a search of a defect's sites and shapes, with the learned potential PET-MAD, 2 runs (576 atoms): 319 to 353 s each on 16 vCPUs (AMD EPYC, Intel Xeon).", "r²SCAN relaxation of the defect in the dipole's cell, with a search for lower electronic states, in our DFT code, 19 runs (577 atoms): 36 to 102 s each on one H100.", "relaxations with a learned potential, and not DFT, 16 runs (577 atoms): 5 to 21 s each on one shared H100.", "r²SCAN relaxation of the host after the guest has left, in the dipole's cell, with a search for lower electronic states, in our DFT code, 4 runs (576 atoms): 27 to 33 s each on one H100.", "HSE06 single point of the defect in the dipole's cell, with a search for lower electronic states, in our DFT code, 3 runs (577 atoms): 58 to 155 s each on one H100.", "HSE06 single point of the host alone in the dipole's cell, with a search for lower electronic states, in our DFT code (576 atoms): 46 s on one H200.", "r²SCAN relaxation of carriers that the clean core traps, in the dipole's cell, with a search for lower electronic states, in our DFT code, 2 runs (576 atoms): 480 to 506 s each on 32 vCPUs (AMD EPYC).", "dielectric-dependent r²SCAN hybrid single point of the defect in the dipole's cell, with a search for lower electronic states, in our DFT code (577 atoms): 69 s on one H100.", "dielectric-dependent r²SCAN hybrid single point of the host alone in the dipole's cell, with a search for lower electronic states, in our DFT code (576 atoms): 60 s on one H200.", "r²SCAN relaxation of the host alone in the perfect supercell, with a search for lower electronic states, in our DFT code (576 atoms): 321 s on 32 vCPUs (AMD EPYC).", "r²SCAN relaxation of the defect in the perfect supercell, with a search for lower electronic states, in our DFT code, 7 runs (577 atoms): 444 to 915 s each on 32 vCPUs (AMD EPYC).", "HSE06 single point of the defect in the perfect supercell, with a search for lower electronic states, in our DFT code, 2 runs (577 atoms): 55 to 62 s each on one H200.", "HSE06 single point of the host alone in the perfect supercell, with a search for lower electronic states, in our DFT code (576 atoms): 47 s on one H100.", "HSE06 single point of the defect in the perfect supercell, with a search for lower electronic states, in our DFT code (577 atoms): 107 s on one H100.", "dielectric-dependent r²SCAN hybrid single point of the defect in the perfect supercell, with a search for lower electronic states, in our DFT code (577 atoms): 69 s on one H200.", "dielectric-dependent r²SCAN hybrid single point of the host alone in the perfect supercell, with a search for lower electronic states, in our DFT code (576 atoms): 56 s on one H200."]}